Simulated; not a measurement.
{"molecule": "SnF2I", "what": "The cross section and rate for the ionisation of difluoroiodotin by electrons, with its polarisability, in the gas", "formula": "F2ISn", "about": "Each species is calculated as one molecule in vacuum, in its lowest form found. Molecules are chosen to fill series, and some have never been made.", "series": ["The ions of MF2I, in the gas", "The ions of SnIX2, in the gas", "The ions of SnF2X, in the gas", "The ions of SnFₙI, in the gas", "The ions of SnF₃₋ₙIₙ, in the gas", "The ions of SnF2Iₙ, in the gas"], "method": {"structure": "The lowest form found of the neutral, a doublet, from starts that the learned potential OrbMol-v2 proposed. It was relaxed in ωB97X-D3(BJ), in PySCF.", "cross_section": "The binary-encounter-Bethe (BEB) model of Kim and Rudd (Phys. Rev. A 50, 3954), a formula with no fitted constant, on the binding and kinetic energies of Hartree–Fock orbitals from PySCF 2.15.1. Those are in def2-TZVP. The level with the largest share (85%) of the orbital that ωB97X-D3(BJ)'s ion lacks is moved to ωB97M-V's vertical ionisation energy, as is any that lies above that, and the others keep Hartree–Fock's energies, which are often too deep. The rates depend strongly on those levels, so they're rougher than the peak. It's the total over all the ions that a collision gives, but leaves out excitation followed by autoionisation. Orbitals of like energies are listed together. Atoms beyond Ne have that basis uncontracted, and SBKJC core potentials, after Huo and Kim (Chem. Phys. Lett. 319, 576). Ionisation from those cores is left out.", "on_G₀W₀'s_levels": "The same sum, on ωB97X-D3(BJ)'s orbitals in that basis, with their binding energies from PySCF's G₀W₀ (density-fitted, by analytic continuation), and with no level moved. Each estimates a band of the photoelectron spectrum, without spin–orbit coupling, though beyond about 20 eV a real band often breaks up into satellites. Levels that DFT puts deeper than 40 eV only keep DFT's energies, and are marked so. A level's make-up is Löwdin's, in the free atoms' orbitals. Each spin has levels of its own, which only roughly stand for the ion's multiplets.", "dipole_and_polarisability": "ωB97M-V without its VV10 term, in PySCF, with all electrons in x2c-TZVPPall and diffuse functions. The polarisability is the electronic part alone, from the dipole in small static fields."}, "checks_against_measurements": ["On 13 measured peak cross sections of main-group molecules (etchants, CO2 and halides of Si, Ga, Ge and Sn), BEB on Hartree–Fock's levels is off by a mean of 1.54 Å² (20.6%), and it misses the limits that were set beforehand (20% in values, 50% in their differences, and 85% of those with the right sign). Its mean signed error is -9.8%, and its largest is 3.71 Å². Its differences between related molecules are 38% off, and 10 of the 11 that are clearly not zero have the right sign. On those 13, BEB on G₀W₀'s levels is off by 22.7%, and misses the limits too. On 7 more (alcohols, oxides of nitrogen and C2H2), which are too few to judge, the two are off by 12.5% and 20.6%, or 16.1% and 19.5% with a rough value for SiMe4.", "The rates, and the cross sections away from the peak, aren't checked.", "On 240 measured photoelectron bands up to 20 eV, of 50 small closed-shell molecules with no metal (matched in order), G₀W₀ is off by a mean of 0.24 eV (1.6%) and at most 1.0 eV, which passes the limit of 3% that was set beforehand. On 58 measured first bands of closed shells, many with heavy atoms, G₀W₀ is off by a mean of 0.15 eV (1.3%) and at most 0.5 eV, which passes the limit of 3% that was set beforehand. Radicals' aren't checked.", "On 16 measured polarisabilities (of hydrides, halides, three metallocenes and OsO4), ωB97M-V is off by a mean of 0.31 Å³ (3.6%), which passes the limit of 6% that was set beforehand, as do its trends. It had no case like this one, so this counts as unchecked."], "vertical_ionisation_energy_eV": {"ωB97M-V": 9.74, "PBE0-D3(BJ)": 9.7, "r²SCAN-D4": 9.68, "B2GP-PLYP-D3(BJ)": 9.67, "CCSD(T)": 9.62}, "Hartree–Fock_orbitals_[binding_eV,kinetic_eV,electrons]": [[10.6, 19.8, 1, "moved to the ionisation energy"], [11.2, 13.3, 3], [11.4, 14.1, 1], [13.1, 24.4, 1], [14.4, 30.4, 1], [16.5, 83.1, 3], [17.0, 78.2, 5], [17.2, 77.8, 1], [17.7, 77.6, 1], [19.0, 59.0, 1], [19.9, 55.3, 1], [24.8, 10.1, 1], [25.5, 10.2, 1], [41.6, 104.2, 4], [714.6, 1013.5, 4]], "BEB_cross_section_Å²": {"10 eV": 0.0233, "12 eV": 0.44, "15 eV": 1.67, "20 eV": 3.73, "30 eV": 6.71, "50 eV": 9.0, "70 eV": 9.46, "100 eV": 9.2, "200 eV": 7.37, "500 eV": 4.41, "1000 eV": 2.7}, "its_peak": {"eV": 73, "Å²": 9.47}, "BEB_rate_coefficient_for_Maxwellian_electrons_m³_per_s": {"kT = 2 eV": {"value": 2.5e-16, "with_the_methods'_highest_and_lowest_ionisation_energies": [2.5e-16, 2.6e-16]}, "kT = 3 eV": {"value": 2.1e-15, "with_the_methods'_highest_and_lowest_ionisation_energies": [2.1e-15, 2.1e-15]}, "kT = 5 eV": {"value": 1.4e-14, "with_the_methods'_highest_and_lowest_ionisation_energies": [1.4e-14, 1.4e-14]}, "kT = 10 eV": {"value": 6.8e-14, "with_the_methods'_highest_and_lowest_ionisation_energies": [6.8e-14, 6.9e-14]}}, "on_G₀W₀'s_levels": {"G₀W₀_levels_[binding_eV,kinetic_eV,electrons,make-up]": [[10.0, 26.0, 1, "36% I 5p, 26% Sn 5s"], [10.8, 14.3, 3, "95% I 5p"], [11.0, 15.3, 1, "89% I 5p"], [12.6, 38.4, 1, "46% I 5p, 34% F 2p"], [13.4, 49.0, 1, "49% F 2p, 35% I 5p"], [14.2, 85.0, 3, "99% F 2p"], [14.5, 79.8, 2, "95% F 2p"], [14.9, 70.4, 3, "83% F 2p"], [15.1, 76.0, 1, "90% F 2p"], [15.5, 77.8, 1, "91% F 2p"], [17.2, 51.0, 1, "57% F 2p, 27% Sn 5s"], [17.7, 46.2, 1, "50% F 2p, 34% Sn 5s"], [22.0, 10.4, 2, "86% I 5s"], [35.4, 104.8, 4, "91% F 2s"], [673.0, 1012.9, 4, "100% F 1s", "DFT's"]], "BEB_cross_section_Å²": {"10 eV": 0.00128, "12 eV": 0.527, "15 eV": 1.85, "20 eV": 4.34, "30 eV": 7.65, "50 eV": 10.1, "70 eV": 10.6, "100 eV": 10.3, "200 eV": 8.27, "500 eV": 4.93, "1000 eV": 3.01}, "its_peak": {"eV": 72, "Å²": 10.6}, "BEB_rate_coefficient_for_Maxwellian_electrons_m³_per_s": {"kT = 2 eV": 2.9e-16, "kT = 3 eV": 2.4e-15, "kT = 5 eV": 1.6e-14, "kT = 10 eV": 7.8e-14}, "agreement": "Its first level, at 9.98 eV, is 1% above ωB97M-V's vertical ionisation energy without its spin–orbit shift. Its peak is 12% above that on Hartree–Fock's levels, and its rate at kT = 3 eV is 14% above theirs."}, "in_ωB97M-V": {"dipole_moment_D": 3.02, "mean_polarisability_Å³": 11.2}, "atoms_in_ωB97X-D3(BJ)_Å": "Sn 0.000 0.000 0.000; F -1.410 -0.040 -1.299; F -0.826 0.982 1.425; I 2.010 1.416 -0.980", "run_times": ["ωB97X-D3(BJ) relaxations of a neutral species, with its vibrations, and its single points in four functionals and with spin–orbit coupling, and its ions at that structure, its Hartree–Fock orbitals and its dipole in small fields, in PySCF (4 atoms): 420 s on 4 vCPUs (AMD EPYC).", "ωB97X-D3(BJ) single points of a neutral and its cation, with the neutral's Hartree–Fock orbitals and G0W0 levels, in PySCF (4 atoms): 74 s on 4 vCPUs (Intel Xeon)."]}